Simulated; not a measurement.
{"material": "amorphous Ti₁₅Bi₉Si₅Te₇₁ oxide", "family": "optical oxide films and glasses", "design": {"base": "Te", "second": "Ti", "second_percent": 15, "third": "Si", "third_percent": 5, "fourth": "Bi", "fourth_percent": 9}, "nominal_atomic_percent": {"Bi": 3.05, "O": 66.16, "Si": 1.69, "Te": 24.03, "Ti": 5.08}, "method": "One cell of this glass, which learned potentials quenched from the melt and DFT then relaxed. One cell's values scatter about the glass's. Springs kept the hot anions from pairing. So fast a quench leaves more disorder than a real glass has, and the composition may really crystallise or unmix. VASP then calculated the cells in r²SCAN+rVV10 at one k-point, without spin. A cell counts as relaxed if no force is over 0.15 eV/Å. A learned potential proposes how the ions follow a strain or a field, and directions in which it slides are pinned. That can leave one cell's modulus a fifth too high. The moduli are Voigt's averages, an upper bound. Neighbours are counted within 1.32 times the cation's usual distance to its three nearest anions, and their means are over the cations. The mean bond length averages each kind of bond's median. The formation energy is from the elements' crystals and molecules, whose runs had their own cutoff and k-meshes, with no correction. The electrons' responses are plain r²SCAN's. The spectrum is of independent electrons on a finer mesh, with the empty bands raised by HSE06's shift. Tauc's line is fitted where α is 30,000 to 200,000 per cm, and no gap is given where it ends well below the cells' lowest transitions. The index is at 633 nm, from ε∞ in a finite field, with that spectrum's dispersion.", "check_against_measurements": {"summary": "Against measurements on dense films and bulk glasses of oxides and oxynitrides, this method's mean error, and its root-mean-square error in a change, were: density 1% low and 5% (45 cases); Young's modulus 18% low and 21% (29 cases); index 1% high and 3% (34 cases); dielectric constant κ 3% low and 37% (76 cases); Tauc gap 13% low and 23% (31 cases, and 1 with no value). Over amorphous materials of all sorts, they were 1% high and 2% for 50 bond lengths, and 1% high and 13% for 53 coordination numbers. No formation energy or thermal conductivity was compared.", "properties": {"density": {"bar": "met", "least_change_taken_as_resolved": "12%"}, "Young's modulus": {"bar": "missed, with an error in a change of 21% (23% among films), against a bar of 11% and 64% for predicting no change", "least_change_taken_as_resolved": "26%"}, "refractive index": {"bar": "missed, with an error in a change of 4.1% among films, against a bar of 3.5% and 19% for predicting no change", "least_change_taken_as_resolved": "7%"}, "dielectric constant κ": {"bar": "missed, with an error in a change of 37% (45% among films), against a bar of 15% and 90% for predicting no change", "least_change_taken_as_resolved": "57%"}, "Tauc gap": {"bar": "missed, with an error in a change of 23%, against a bar of 9% and 39% for predicting no change", "least_change_taken_as_resolved": "26%"}, "mean bond length": {"bar": "missed, with an error in a change of 2.7% among films, against a bar of 2% and 22% for predicting no change", "least_change_taken_as_resolved": "4%"}, "mean coordination number": {"bar": "missed, with an error in a change of 13% (15% among films), against a bar of 10% and 69% for predicting no change", "least_change_taken_as_resolved": "17%"}}}, "atoms_in_the_cell": {"Bi": 4, "O": 68, "Si": 2, "Te": 24, "Ti": 5}, "density_g_per_cm3": 5.745, "youngs_modulus_gpa": 57.509, "mean_coordination": 4.429, "mean_bond_length_angstrom": 2.005, "formation_energy_ev_per_atom": -1.552, "static_dielectric_constant": 22.572, "refractive_index": 2.235, "tauc_gap_ev": 3.61, "bulk_modulus_gpa": 34.987, "shear_modulus_gpa": 23.453, "electronic_dielectric_constant": 4.705, "hse06_gap_between_levels_at_gamma_ev": 3.545, "failures": [], "structure_from_the_learned_potential": {"cubic_cell_side_angstrom": 11.445, "positions_angstrom": {"Bi": [[10.505, 3.747, 7.984], [10.482, 2.264, 1.721], [5.775, 9.858, 3.951], [9.896, 0.83, 5.339]], "O": [[2.326, 10.164, 6.284], [0.847, 2.558, 0.151], [7.764, 1.351, 5.495], [1.691, 6.797, 3.876], [7.356, 8.954, 2.727], [1.882, 4.053, 5.607], [1.503, 7.676, 6.452], [3.808, 8.042, 10.732], [5.823, 6.553, 2.13], [10.747, 3.075, 5.381], [5.36, 1.286, 6.442], [0.322, 0.193, 7.255], [5.307, 2.609, 0.315], [9.313, 10.345, 6.947], [11.355, 9.191, 8.551], [0.314, 0.423, 2.042], [5.882, 2.73, 3.922], [8.862, 7.996, 0.885], [10.499, 9.849, 0.438], [9.744, 4.193, 9.958], [2.982, 3.49, 10.626], [2.927, 10.367, 9.558], [5.364, 0.45, 1.883], [1.163, 0.498, 4.729], [7.914, 4.921, 0.552], [4.854, 5.385, 11.172], [2.928, 10.843, 2.555], [6.258, 9.407, 8.697], [1.004, 8.949, 2.257], [0.761, 2.574, 8.802], [1.32, 2.853, 2.967], [4.606, 1.59, 9.378], [7.753, 3.853, 5.376], [9.143, 1.487, 3.373], [7.054, 0.464, 8.357], [4.006, 3.942, 2.336], [9.214, 1.346, 0.321], [5.571, 10.895, 10.69], [6.517, 7.817, 11.215], [8.897, 4.09, 3.054], [10.666, 7.178, 3.135], [3.66, 5.926, 6.054], [0.336, 0.176, 10.364], [2.708, 1.325, 6.674], [8.884, 9.293, 9.836], [6.777, 9.409, 5.733], [7.088, 2.454, 1.915], [4.593, 8.07, 4.215], [3.731, 3.595, 7.688], [5.14, 9.332, 1.434], [8.282, 8.089, 7.235], [3.039, 1.788, 1.468], [8.875, 10.387, 4.629], [8.521, 5.004, 7.638], [3.802, 6.218, 8.506], [7.419, 2.819, 10.221], [1.204, 8.625, 10.987], [10.981, 5.66, 5.988], [10.533, 5.379, 1.255], [3.329, 6.9, 1.777], [6.133, 5.872, 6.044], [6.32, 6.698, 8.53], [9.221, 1.941, 7.589], [3.67, 1.466, 3.993], [0.079, 6.424, 8.576], [9.082, 8.075, 4.931], [8.709, 6.808, 9.866], [11.438, 9.309, 4.875]], "Si": [[1.634, 0.193, 6.263], [8.383, 9.263, 5.974]], "Te": [[8.882, 5.729, 2.021], [10.041, 8.08, 10.781], [0.942, 7.054, 2.124], [7.253, 2.046, 7.241], [0.822, 10.455, 0.589], [2.577, 5.034, 7.389], [7.207, 9.244, 0.814], [7.312, 1.542, 0.183], [8.012, 4.902, 10.063], [0.315, 4.432, 4.624], [2.294, 3.589, 1.342], [4.972, 7.039, 7.174], [4.161, 10.879, 0.819], [8.049, 5.626, 5.937], [10.417, 10.814, 8.498], [4.034, 2.405, 5.705], [5.215, 11.189, 8.805], [4.381, 6.355, 3.317], [1.865, 8.79, 4.901], [2.444, 8.573, 9.545], [4.831, 3.426, 10.082], [1.695, 1.661, 10.097], [11.081, 7.377, 7.086], [9.957, 9.056, 3.526]], "Ti": [[7.449, 8.126, 8.893], [7.77, 2.727, 3.79], [2.051, 0.893, 3.102], [5.026, 2.351, 2.332], [4.861, 6.953, 0.383]]}}, "structure_relaxed_by_dft": {"cubic_cell_side_angstrom": 11.515, "positions_angstrom": {"Bi": [[10.541, 3.813, 7.987], [10.638, 2.195, 1.855], [5.775, 9.903, 3.964], [9.918, 0.829, 5.435]], "O": [[2.234, 10.22, 6.329], [0.973, 2.294, 0.2], [7.784, 1.422, 5.547], [1.653, 6.869, 3.81], [7.392, 8.996, 2.765], [1.745, 4.094, 5.752], [1.427, 7.725, 6.485], [3.906, 8.009, 10.789], [5.877, 6.538, 2.195], [10.708, 3.141, 5.377], [5.352, 1.352, 6.538], [0.253, 0.228, 7.304], [5.486, 2.658, 0.231], [9.376, 10.434, 6.947], [11.345, 9.274, 8.662], [0.273, 0.252, 2.195], [5.946, 2.594, 3.806], [8.936, 8.063, 0.903], [10.575, 9.968, 0.367], [9.818, 4.335, 9.947], [3.079, 3.463, 10.766], [2.994, 10.343, 9.652], [5.441, 0.472, 1.88], [1.079, 0.525, 4.795], [8.07, 4.984, 0.494], [5.005, 5.367, 11.244], [2.933, 10.859, 2.479], [6.337, 9.532, 8.762], [0.884, 9.059, 2.242], [0.77, 2.794, 8.92], [1.455, 2.711, 2.968], [4.69, 1.621, 9.443], [7.686, 3.972, 5.251], [9.169, 1.479, 3.4], [7.09, 0.51, 8.379], [4.081, 3.928, 2.266], [9.422, 1.521, 0.267], [5.666, 11.015, 10.754], [6.576, 7.851, 11.374], [9.02, 4.061, 2.968], [10.705, 7.275, 3.136], [3.582, 6.01, 6.149], [0.301, 0.207, 10.092], [2.653, 1.301, 6.82], [8.868, 9.371, 9.965], [6.811, 9.482, 5.755], [7.253, 2.488, 1.817], [4.619, 8.084, 4.229], [3.712, 3.586, 7.665], [5.197, 9.444, 1.451], [8.328, 8.182, 7.277], [3.235, 1.748, 1.533], [8.894, 10.496, 4.621], [8.533, 5.04, 7.582], [3.898, 6.097, 8.599], [7.566, 2.891, 10.214], [1.311, 8.62, 11.209], [10.938, 5.769, 5.949], [10.671, 5.455, 1.317], [3.402, 6.922, 1.765], [6.076, 5.837, 6.198], [6.361, 6.807, 8.625], [9.239, 1.993, 7.635], [3.608, 1.146, 4.289], [0.036, 6.439, 8.562], [9.148, 8.184, 4.98], [8.76, 6.895, 9.912], [11.493, 9.397, 4.87]], "Si": [[1.57, 0.199, 6.314], [8.422, 9.377, 6.021]], "Te": [[8.967, 5.724, 2.017], [10.071, 8.2, 10.86], [0.836, 7.087, 2.111], [7.277, 2.089, 7.288], [0.835, 10.426, 0.79], [2.575, 5.059, 7.474], [7.248, 9.295, 0.864], [7.535, 1.614, 0.09], [8.086, 5.007, 10.08], [0.245, 4.505, 4.704], [2.377, 3.486, 1.325], [4.974, 7.037, 7.298], [4.228, 10.992, 0.822], [7.982, 5.688, 5.927], [10.487, 10.956, 8.617], [3.956, 2.351, 5.813], [5.283, 11.281, 8.892], [4.385, 6.391, 3.321], [1.821, 8.85, 4.98], [2.477, 8.576, 9.715], [4.874, 3.453, 10.117], [1.636, 1.604, 10.026], [11.083, 7.469, 7.149], [9.962, 9.167, 3.568]], "Ti": [[7.511, 8.237, 8.925], [7.811, 2.729, 3.757], [2.139, 0.865, 3.218], [5.198, 2.403, 2.143], [4.939, 6.93, 0.411]]}}, "run_times": ["melt and quench on the learned potential PET-MAD-S 1.6 (with VASP's single points, to correct its pressure), 6 runs (98 to 103 atoms): 5,442 to 6,014 s each on 4 vCPUs (AMD EPYC).", "r²SCAN+rVV10 relaxation in VASP, 6 runs (98 to 103 atoms): 427 to 1,624 s each on 16 vCPUs (AMD EPYC, Intel Xeon).", "r²SCAN response to a field in VASP, 4 runs (98 to 103 atoms): 845 to 1,872 s each on 16 vCPUs (AMD EPYC, Intel Xeon).", "r²SCAN response to a field in VASP (again, by damped steps, as the Born charges had missed their sum rule) (100 atoms): 2,418 s on 16 vCPUs (AMD EPYC).", "r²SCAN+rVV10 force constants in VASP, 4 runs (98 to 103 atoms): 550 to 703 s each on 16 vCPUs (AMD EPYC, Intel Xeon).", "r²SCAN+rVV10 elastic constants in VASP, 6 runs (98 to 103 atoms): 772 to 1,563 s each on 16 vCPUs (AMD EPYC, Intel Xeon).", "HSE06 levels in VASP, 4 runs (98 to 103 atoms): 183 to 309 s each on 16 vCPUs (AMD EPYC, Intel Xeon).", "r²SCAN optical spectrum in VASP, 4 runs (98 to 103 atoms): 593 to 729 s each on 16 vCPUs (AMD EPYC, Intel Xeon)."]}